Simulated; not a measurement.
{"formula": "C6H14Cl6N2Pt", "space_group": "R-3m", "property": "Bader charges", "method": {"name": "r²SCAN+rVV10, with Bader's analysis of the density", "program": "our DFT code", "known_error": "In our tests on over 100 crystals, our DFT code's and VASP's mean charges of an element differed by 0.01 e in the median, and by about 0.3 e at most, in perchlorates, where our DFT code's match a calculation with all the electrons."}, "notes": ["Sites are numbered by element in the order of the structure's list, and are given only where an element's atoms differ by 0.05 e or more.", "A Bader charge is not an oxidation state: in a salt it's usually smaller, and in an alloy it also counts how the atoms share the space.", "Our own script averages the atoms' charges, and gives any maximum of the density on a bond between two like atoms of a non-metal or metalloid to those atoms.", "The values leave out spin–orbit coupling.", "The remaining notes are on the crystal's structure and ground state.", "In a crystal of molecules, the gap in r²SCAN+rVV10 was typically 35 to 45% narrower than by G₀W₀ in our tests.", "With spin–orbit coupling a gap in r²SCAN+rVV10 is usually too narrow, so it needn't be nearer the real one than the gap without."], "values": {"mean_charges_e": {"N": -1.07, "H": 0.16, "Pt": 1.08, "C": 0.26, "Cl": -0.46}, "charges_of_unlike_sites_e": {"H1": 0.5, "H2": 0.49, "H3": 0.1, "H4": 0.11}, "mean_basin_volumes_Å3": {"N": 8.2, "H": 5.0, "Pt": 14.2, "C": 7.9, "Cl": 27.9}}, "structure": {"cell": {"a": 10.186, "c": 21.113}, "sites": [["N", "6c", 0, 0, 0.1894], ["N", "6c", 0, 0, 0.3068], ["H", "6c", 0, 0, 0.1405], ["H", "6c", 0, 0, 0.3556], ["H", "36i", 0.0216, 0.2163, 0.6961], ["H", "36i", 0.0193, 0.2141, 0.8074], ["Pt", "3a", 0, 0, 0], ["Pt", "3b", 0, 0, 0.5], ["C", "18h", 0.0804, 0.9196, 0.7882], ["C", "18h", 0.0805, 0.9195, 0.7157], ["Cl", "18h", 0.1074, 0.8926, 0.0645], ["Cl", "18h", 0.1068, 0.8932, 0.4352]], "relaxed_in": "r²SCAN+rVV10", "starting_structure": "a measured one from the Crystallography Open Database"}, "ground_state": {"method": "r²SCAN+rVV10", "program": "our DFT code", "energy_above_hull_meV_per_atom": 128, "magnetic_order": "none"}, "run_times": {"this_property": ["Our DFT code, r²SCAN+rVV10 single point with Bader charges (58 atoms, 4×4×4 k-mesh): 23 s on 16 vCPUs (AMD EPYC)."]}}